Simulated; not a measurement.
{"formula": "VCuGe2", "space_group": "P4/nmm", "property": "plasma frequency and Fermi velocity", "method": {"name": "r²SCAN", "program": "The DFT code and BoltzTraP2 26.3.1", "known_error": "In our tests on 28 metals, its plasma frequencies missed the measured ones by 13% in the median and were mostly too high, most of all in the magnets Fe and FeSn, at 1.7 and 2.6 times the measured."}, "notes": ["BoltzTraP2 interpolated the bands from 8019 irreducible k-points. The sums over the Fermi surface are at 300 K, without spin–orbit coupling. The plasma frequency is Drude's, unscreened. All electrons are taken to have one mean free path λ, which isn't calculated. Correlations that make electrons heavier are left out."], "values": {"plasma_frequency_eV": 1.45, "rms_fermi_velocity_1e5_m_per_s": 1.86, "resistivity_times_mean_free_path_1e-16_ohm_m2": 56.9, "lowest_plasma_frequency_eV": 1.39, "highest_plasma_frequency_eV": 1.55, "resistivity_times_mean_free_path_along_best_axis_1e-16_ohm_m2": 53.3, "resistivity_times_mean_free_path_along_worst_axis_1e-16_ohm_m2": 59.0}, "structure": {"origin_choice": 2, "cell": {"a": 3.591, "c": 8.632}, "sites": [["V", "2c", 0.25, 0.25, 0.2766], ["Cu", "2a", 0.75, 0.25, 0], ["Ge", "2b", 0.75, 0.25, 0.5], ["Ge", "2c", 0.25, 0.25, 0.8066]], "relaxed_in": "r²SCAN", "starting_structure": "a calculated one from the Open Quantum Materials Database"}, "ground_state": {"method": "r²SCAN", "program": "dft", "energy_above_hull_meV_per_atom": 66, "magnetic_order": "none"}, "notes_on_the_results": {"notes": ["The plasma frequency is 1.39 eV in the ab plane and 1.55 along c, with a root mean square of 1.45. On their own k-mesh, these sums have 0.32 states per eV and atom at the Fermi level.", "The resistivity times λ is 59.0 × 10⁻¹⁶ Ω m² in the ab plane and 53.3 along c, with a harmonic mean of 56.9."]}, "run_times": {"this_property": ["r²SCAN single point with band energies, 2 runs (8 atoms, 384 k-points): 13 s (bands at 75 k-points) and 15 s (bands at 192 k-points) on 4 vCPUs (AMD EPYC).", "r²SCAN single point with band energies, 14 runs (8 atoms, 384 k-points): from 8 s (bands at 320 k-points) to 26 s (bands at 1,604 k-points) on 16 vCPUs (AMD EPYC), summing to 3.6 min.", "BoltzTraP2, band interpolation and Boltzmann transport, 5 runs (8 atoms): from 3 s (5 bands, 192 irreducible k-points) to 60 s (5 bands, 2,888 irreducible k-points) on 4 vCPUs (AMD EPYC), summing to 78 s.", "BoltzTraP2, band interpolation and Boltzmann transport (8 atoms, 5 bands, 8,019 irreducible k-points): 4.8 min on 32 vCPUs (AMD EPYC).", "Together these used 3.6 vCPU-hours."]}}